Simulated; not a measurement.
{"formula": "Li2SnSe3", "space_group": "Cc", "property": "quasiparticle band gap", "method": {"name": "G₀W₀ from r²SCAN, without phonons or spin–orbit coupling, but for the values that name the coupling", "program": "dft", "known_error": "In our tests on 16 semiconductors with heavy atoms, none an oxide, G₀W₀ from r²SCAN missed the measured band gap by 0.2 eV on average without spin–orbit coupling, and by 0.13 with it."}, "notes": ["For the gap with spin–orbit coupling, each band edge is moved as the coupling moves it in r²SCAN.", "Excitons absorb light below this gap: by some tens of meV in a covalent semiconductor, by up to several tenths of an eV in an oxide, and by 1 to 4 eV where molecular ions or separate groups, such as NO₂⁻ or VO₄³⁻, hold them.", "The DFT code gives the quasiparticle levels, and our own scripts extrapolate them in plane waves and k-points and interpolate them onto a denser mesh of k-points."], "structure": {"cell": {"a": 12.522, "b": 7.21, "c": 7.826, "beta": 120.98}, "sites": [["Li", "4a", 0, 0.0658, 0], ["Li", "4a", 0.1739, 0.4123, 0.5264], ["Sn", "4a", 0.3172, 0.0852, -0.0068], ["Se", "4a", 0.1235, 0.0972, 0.3746], ["Se", "4a", 0.2921, 0.4174, 0.897], ["Se", "4a", 0.4575, 0.0797, 0.3828]], "relaxed_in": "r²SCAN+rVV10", "starting_structure": "a measured one from the Crystallography Open Database"}, "values": {"band_gap_eV": 2.83, "gap_type": "direct", "valence_top_at": "Γ", "conduction_bottom_at": "Γ", "least_direct_gap_eV": 2.83, "numerical_error_eV": 0.06, "quasiparticle_weight_at_valence_top": 0.76, "quasiparticle_weight_at_conduction_bottom": 0.79, "gap_between_the_same_states_in_r²SCAN_eV": 1.71, "gap_between_the_same_states_with_bare_exchange_eV": 7.8, "band_gap_with_spin_orbit_eV": 2.76, "least_direct_gap_with_spin_orbit_eV": 2.76}, "ground_state": {"method": "r²SCAN+rVV10", "program": "dft", "energy_above_hull_meV_per_atom": 0, "band_gap_eV": 1.69, "band_gap_with_spin_orbit_eV": 1.62, "magnetic_order": "none"}, "notes_on_the_results": {"notes": ["G₀W₀ starts from r²SCAN without rVV10, whose gap on this structure is 1.71 eV.", "On 16 k-points, with the screening and the empty bands cut off at 100 eV, G₀W₀'s gap is an unconverged 2.77 eV. Extrapolating the mesh, from 8 and 16 points, changes that by +0.04 eV. Extrapolating the basis, by runs with harder PAW files and cutoffs of up to 260 eV on a coarser mesh, and by a remainder that is fitted to higher cutoffs in small cells, changes it by +0.02 eV. The numerical error is about ±0.06 eV, mostly from the basis."]}, "run_times": {"this_property": ["G₀W₀@r²SCAN quasiparticle energies with their ground state, 3 runs (12 atoms): from 17 s (4 k-points, 756 bands, 100 eV screening cutoff) to 47 s (2×2×2 k-mesh, 756 bands, 100 eV screening cutoff) on 4 vCPUs (Intel Xeon), summing to 91 s.", "G₀W₀@r²SCAN quasiparticle energies with their ground state, 2 runs (12 atoms): 23 s (16 k-points, 756 bands, 100 eV screening cutoff) and 32 s (4 k-points, 1,534 bands, 165 eV screening cutoff) on 16 vCPUs.", "G₀W₀@r²SCAN quasiparticle energies with their ground state (12 atoms, 4 k-points, 2,959 bands, 260 eV screening cutoff): 69 s on 60 vCPUs (Intel Xeon).", "r²SCAN+rVV10 single point with band energies (12 atoms, 36 k-points, bands at 4 k-points): 19 s on 4 vCPUs (Intel Xeon).", "r²SCAN single point, 2 runs (12 atoms): 12 s (36 k-points) and 18 s (5×5×5 k-mesh) on 4 vCPUs (AMD EPYC 9R45).", "r²SCAN single point with band energies, 2 runs (12 atoms, 36 k-points): 23 s (bands at 5 k-points) and 43 s (bands at 75 k-points) on 4 vCPUs (Intel Xeon).", "r²SCAN+SOC single point with band energies (12 atoms, 36 k-points, with a search for the band edges over many further k-points): 20 s on 16 vCPUs (Intel Xeon).", "Together these used 1.7 vCPU-hours."]}}